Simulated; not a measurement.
{"formula": "LaFeGa4", "space_group": "Pmma", "property": "electric field gradients and quadrupole couplings", "method": {"name": "r²SCAN", "program": "dft", "known_error": "In our tests on 74 crystals, none a known magnet or with a U, 83 quadrupole couplings lay typically 10% from the measured ones, but small ones can be far off, and in four salts with nearly degenerate d orbitals Fe's Mössbauer splittings were mostly 1.6 to 3 times too large."}, "notes": ["The gradients are for atoms at rest. Vzz is the tensor's principal value of largest size. A coupling is the size of eQVzz/h, for the isotope's tabulated quadrupole moment Q (Stone, IAEA, INDC(NDS)-0833, 2021). A site's number counts its element's sites in the structure's order.", "The gradients are those of the magnetic state, whose order, uneven filling of the orbitals or slight distortion can give a site a gradient or an asymmetry that the structure's symmetry forbids. Where it makes a site's atoms differ, the largest is given. An NQR line leaves out the hyperfine field of that order, which would split it.", "The remaining notes are on the crystal's structure and ground state.", "r²SCAN puts the magnetic metals Cr, Fe and Co too low in energy beside many of their compounds, so one that has been made can seem unstable, most of all where that element is among its competing phases.", "r²SCAN can give a metal moments that are too large, or that the real one lacks, and can choose the wrong order."], "caution": "Some of these results are doubtful; see the notes after them.", "structure": {"cell": {"a": 7.657, "b": 4.104, "c": 7.02}, "sites": [["La", "2e", 0.25, 0, 0.3705], ["Fe", "2e", 0.25, 0, 0.8116], ["Ga", "2a", 0, 0, 0], ["Ga", "2f", 0.25, 0.5, 0.0405], ["Ga", "4j", 0.0728, 0.5, 0.6969]], "relaxed_in": "r²SCAN", "starting_structure": "a calculated one from the Alexandria database"}, "values": {"sites": {"La": {"Vzz_1e21_V_per_m2": 5.09, "asymmetry": 0.68, "isotope": "139La", "quadrupole_coupling_size_MHz": 25.4, "highest_NQR_line_MHz": 5.16}, "Fe": {"Vzz_1e21_V_per_m2": 2.43, "asymmetry": 0.4}, "Ga1": {"Vzz_1e21_V_per_m2": -13.7, "asymmetry": 0.25, "Vzz_axis": "towards a neighbouring Fe", "isotope": "69Ga", "quadrupole_coupling_size_MHz": 56.6, "highest_NQR_line_MHz": 28.6}, "Ga2": {"Vzz_1e21_V_per_m2": 7.18, "asymmetry": 0.15, "Vzz_axis": "along a", "isotope": "69Ga", "quadrupole_coupling_size_MHz": 29.7, "highest_NQR_line_MHz": 14.9}, "Ga3": {"Vzz_1e21_V_per_m2": -6.78, "asymmetry": 0.95, "Vzz_axis": "along b", "isotope": "69Ga", "quadrupole_coupling_size_MHz": 28.1, "highest_NQR_line_MHz": 16.0}}}, "ground_state": {"method": "r²SCAN", "program": "dft", "energy_above_hull_meV_per_atom": 107, "magnetic_order": "antiferromagnetic"}, "notes_on_the_results": {"notes": ["By Löwdin's projections, Ga1's p orbital along the axis of Vzz holds 0.83 electrons, and the two across it 0.63 each on average; Ga2's p orbital along the axis of Vzz holds 0.60 electrons, and the two across it 0.75 each on average; Ga3's p orbital along the axis of Vzz holds 0.84 electrons, and the two across it 0.67 each on average. These counts move charge from anions to cations, so they compare only between sites with like neighbours, and to about 0.03 electron. In our tests such counts followed large changes of a gradient, but not always those of about 10%.", "At La and Fe, a coarser mesh of k-points may change the gradient by up to a quarter, or by 0.04 × 10²¹ V/m² where it is small.", "Where the asymmetry is near 1, Vzz's sign and axis say little."]}, "run_times": {"this_property": ["r²SCAN single point with electric field gradients, 2 runs (24 atoms, spin-polarised): 53 s (200 k-points) and 94 s (420 k-points) on 16 vCPUs (AMD EPYC).", "r²SCAN single point (24 atoms, 200 k-points, spin-polarised): 71 s on 16 vCPUs (AMD EPYC).", "Together these used 58 vCPU-minutes."]}}